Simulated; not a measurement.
{"formula": "Cs2Rb3NaCl6", "space_group": "C2/m", "property": "band gap", "method": {"name": "HSE06, without phonons or spin–orbit coupling, but for the values that name the coupling", "program": "dft"}, "notes": ["HSE06's band edges were sought on its k-mesh, at points where the ground state's bands lie at or near their edges, and where its own levels pointed to a narrower gap. So a place that symmetry doesn't fix is usually taken from those bands, and is only rough.", "Coordinates of k are in the reciprocal axes of the conventional cell."], "values": {"band_gap_eV": 6.13, "gap_type": "indirect, but nearly direct", "valence_top_at": "near k = (0.15, 0.45, 0.12)", "conduction_bottom_at": "Γ", "least_direct_gap_eV": 6.15, "least_direct_gap_at": "Γ", "band_gap_with_spin_orbit_eV": 6.11}, "structure": {"cell": {"a": 8.097, "b": 13.948, "c": 7.908, "beta": 110.02}, "sites": [["Cs", "4g", 0, 0.1654, 0], ["Rb", "2c", 0, 0, 0.5], ["Rb", "4h", 0, 0.3283, 0.5], ["Na", "2b", 0, 0.5, 0], ["Cl", "4i", 0.289, 0, 0.2412], ["Cl", "8j", 0.2329, 0.3492, 0.247]], "relaxed_in": "r²SCAN+rVV10", "starting_structure": "a calculated one from the Alexandria database"}, "ground_state": {"method": "r²SCAN+rVV10", "program": "dft", "energy_above_hull_meV_per_atom": 56, "band_gap_eV": 5.32, "magnetic_order": "none"}, "notes_on_the_results": {"notes": ["At their nearest, the two edges' k-points lie 0.27 Å⁻¹ apart.", "The gap with spin–orbit coupling is HSE06's, less the 0.02 eV that the coupling takes from the gap in r²SCAN on this structure."], "on_the_method": {"known_error": "In our tests on 19 halides to which it gave over 6 eV, HSE06 was 2 eV narrower than the measured gap on average."}}, "run_times": {"this_property": ["HSE06 single point with band energies (12 atoms, 18 k-points, bands at 5 k-points): 14 s on 16 vCPUs (Intel Xeon).", "r²SCAN single point, 2 runs (12 atoms): 8 s (3×3×3 k-mesh) and 17 s (96 k-points) on 4 vCPUs (Intel Xeon).", "r²SCAN single point with band energies (12 atoms, 3×3×3 k-mesh, bands at 81 k-points): 13 s on 16 vCPUs (Intel Xeon).", "r²SCAN single point with band energies, 2 runs (12 atoms, 3×3×3 k-mesh): 12 s (bands at 15 k-points) and 15 s (bands at 26 k-points) on 4 vCPUs (Intel Xeon).", "r²SCAN+SOC single point with band energies (12 atoms, 3×3×3 k-mesh, with a search for the band edges over many further k-points): 15 s on 16 vCPUs (Intel Xeon).", "Together these used 15 vCPU-minutes.", "Of these, the runs added for a study of the band edges with spin–orbit coupling (methods run: r²SCAN, r²SCAN+SOC) used 11 vCPU-minutes.", "A calculation may also rest on runs that weren't added for it."]}}